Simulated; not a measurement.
{"title": "First ligand exchange, on hydroxylated monoclinic HfO₂(-111), with 2.3 terminal OH and 2.3 bridging OH per nm²: Mn(EtCp)₂ binds at O–H and loses EtCp as EtCpH", "sort": "first ligand exchange", "process": "Steps of this sort occur in a precursor's half-cycle of atomic layer deposition. These molecules and this surface are one of many combinations that were calculated for comparison, and need not be a working process.", "equation": "O–H* + Mn(EtCp)₂ → O–Mn(EtCp)* + EtCpH", "notation": "A star marks what is bound to the surface. EtCp is ethylcyclopentadienyl.", "surface": "hydroxylated monoclinic HfO₂(-111), with 2.3 terminal OH and 2.3 bridging OH per nm²", "molecules": ["Mn(EtCp)₂, bis(ethylcyclopentadienyl)manganese", "EtCpH, 1-ethylcyclopentadiene"], "series": [{"series": "on several surfaces: Mn(EtCp)₂ binds at X–H and loses EtCp as EtCpH", "what_changes": "the surface", "here": "hydroxylated monoclinic HfO₂(-111), with 2.3 terminal OH and 2.3 bridging OH per nm²"}, {"series": "on hydroxylated monoclinic HfO₂(-111), with 2.3 terminal OH and 2.3 bridging OH per nm²: M(EtCp)₂ binds at O–H and loses EtCp as EtCpH", "what_changes": "the central atom M", "here": "Mn"}, {"series": "on hydroxylated monoclinic HfO₂(-111), with 2.3 terminal OH and 2.3 bridging OH per nm²: MnL₂ binds at O–H and loses L as HL", "what_changes": "the ligand L", "here": "EtCp"}], "method": {"slab": "The slab was cut from the bulk crystal, with 3 trilayers, of which the lowest is held. Water was split on it, at places that were sought with the learned potential PET-MAD and ranked in r²SCAN+rVV10. Its back has the same ending, which is held too. The cell has r²SCAN+rVV10's own lattice constants. A terminal OH can lean over to bridge two Hf at almost no change of energy, so an adsorbate can move it. On the like face of ZrO₂ every OH is bridging. For this record DFT relaxed all but the 45 held atoms of the slab's 126 (Hf₃₆H₁₂O₇₈), in a periodic cell of 11.87 by 12.09 Å at 114° (1.31 nm²) that is 30 Å high.", "dft": "Plane-wave PAW DFT in our DFT code, with a cutoff of 540 eV (around which the plane waves fade out), the Γ point alone, Gaussian smearing of 0.01 eV and a dipole correction. Each gas is one molecule in a box, at the same cutoff. Structures were converged on r²SCAN+rVV10's own forces, to 0.03 eV/Å unless a doubt says otherwise, by our optimiser, in which a learned potential only chooses the next point. Each energy is then a single point with a search for lower electronic states, magnetic ones included. The values in HSE06-D3(BJ), rev-vdW-DF2, RPBE and ωB97M-V are such single points on r²SCAN+rVV10's structures, and not those methods' own minima or saddles. RPBE has no dispersion term, so can put a state that dispersion binds, as it does a large adsorbed molecule, far too high.", "search": "Paths were searched with the potential PET-MAD (PET-MAD-S 1.6, learned from r²SCAN without spin), with D3(BJ) added. From 26 choices of reacting atoms it relaxed 224 poses with the bonds half made, tried to climb from 34 of them to saddles, and drove the bonds from 20 other starts, and found 41 paths, repeats included. The choices were of these sorts: at an OH bonded to one Hf, with that group's own hydrogen; at an OH bonded to two Hf, with that group's own hydrogen; at an OH bonded to two Hf, with the proton of a neighbour, an OH bonded to one Hf; at an OH bonded to one Hf, with the proton of a neighbour, an OH bonded to two Hf; at an O atom bonded to three Hf, with the proton of a neighbour, an OH bonded to two Hf; at an O atom bonded to three Hf, with the proton of a neighbour, an OH bonded to one Hf; at an OH bonded to one Hf, with that group's own hydrogen, from a start that also touches an O atom bonded to three Hf; at an OH bonded to two Hf, with that group's own hydrogen, from a start that also touches an OH bonded to one Hf; and 2 more. A second learned potential made 192 further searches for saddles and relaxed 200 poses of the adsorbed gas. The path that is given began as the second potential's proposal. 5 of the lowest paths were then tried in DFT. The record gives one that runs downhill from the gas if there is one, and otherwise the lowest, preferring those without side reactions. Each saddle has a negative curvature in DFT, and was followed down on both sides. A lower path, or another reaction altogether, may exist. Any barrier between the gas and the path's start wasn't searched for in DFT.", "zero_point_terms": "They are harmonic, from the vibrations of 20 atoms at and around the reacting bonds, with all the others held. Each is for r²SCAN+rVV10's own states, and needn't suit a method whose value is between others. None is given for a value whose free molecule isn't wholly among those atoms.", "warnings": "The optimiser's points go through the program's interface for dynamics, which can warn of a trajectory's energy whenever the search jumps to an unrelated structure. A real change of electronic state at a given structure shows against its single point, and is then listed as a doubt."}, "known_errors": ["This sort of step missed our check against measurements. Against 4 measured apparent activation energies, of silanes with silica's OH and of water with Al–CH₃, with zero-point terms added, r²SCAN+rVV10 was off by 0.27 eV on average (31% of their mean size), and too low in 2. On the same structures the error was 0.26 eV (30%) in HSE06-D3(BJ), 0.28 eV (33%) in rev-vdW-DF2, 0.48 eV (56%) in RPBE. Of 5 differences over 0.3 eV between those cases, r²SCAN+rVV10 had the right sign in 3, and was off by 0.45 eV (55%) on average. One reference was measured in supercritical CO₂, and one is our slope through two measured rates. No barrier of a metal precursor, or on a nitride, was checked. As a rough test of energies, one molecule's ligand exchanges in r²SCAN+rVV10 released this share of a whole cycle's measured heat, which includes the film's condensation: 72% for Al₂O₃.", "In 97 random steps of this kind, searched with one potential, a second search with twice the tries found a path more than 0.1 eV lower, or one with no barrier, in 16, where barriers averaged 0.9 eV. Three slower ones hadn't ended, and neither search can find a mechanism that wasn't among its routes.", "On our structures, mostly of non-metals, VASP's single points repeated 133 of r²SCAN+rVV10's barriers to 0.008 eV on average (1% of their mean size), and 159 reaction energies to 0.012 eV (1%). A finer k-mesh moved such values by under 0.01 eV on average (under 1%), and by 0.17 eV at most.", "Energies are electronic ones, extrapolated to no smearing, with no zero-point, thermal or entropy terms and no spin–orbit coupling. They hold for this slab and coverage, and the slab's size wasn't varied for this case."], "doubts": ["Some of these results are doubtful; see the notes after them."], "reacting_bonds": {"site_and_mechanism": "at an OH bonded to two Hf, with that group's own hydrogen, from a start that also touches an O atom bonded to three Hf (as the search began, since a pair that it drew together doesn't meet on the path)", "bonds_to_form": ["H118–C144", "Mn127–O115"], "bonds_to_break": ["O115–H118"], "pairs_that_the_search_drew_together": ["Mn127–O95"], "bonds_free_to_break_or_stay": ["Mn127–C144", "Mn127–C145", "Mn127–C148", "Mn127–C149", "Mn127–C150"]}, "outcome": "One saddle was found on the path.", "values": [{"quantity": "barrier", "definition": "The energy of the saddle less that of the adsorbed complex. The path itself starts 0.17 eV above the latter, and no barrier between those two was calculated.", "eV": {"r²SCAN+rVV10": 0.58, "HSE06-D3(BJ)": 0.62, "rev-vdW-DF2": 0.5, "RPBE": 0.72, "ωB97M-V": 0.82}, "agreement": "The slab's 4 methods with dispersion span 0.32 eV, or 55% of r²SCAN+rVV10's value.", "zero_point_term_to_add_eV": {"r²SCAN+rVV10": -0.16}}, {"quantity": "saddle's energy from the gas", "definition": "The energy of the saddle less that of the reactants apart. It's negative where the saddle lies below the gas's level.", "eV": {"r²SCAN+rVV10": -1.12, "HSE06-D3(BJ)": -1.38, "rev-vdW-DF2": -0.71, "RPBE": 1.61, "ωB97M-V": -0.98}, "agreement": "The slab's 4 methods with dispersion agree on the sign, and span 0.67 eV, or 60% of r²SCAN+rVV10's value. RPBE, without dispersion, has the opposite sign to r²SCAN+rVV10."}, {"quantity": "reverse barrier", "definition": "The energy of the saddle less that of the path's end.", "eV": {"r²SCAN+rVV10": 0.53, "HSE06-D3(BJ)": 0.55, "rev-vdW-DF2": 0.56, "RPBE": 0.75, "ωB97M-V": 0.7}, "agreement": "The slab's 4 methods with dispersion span 0.17 eV, or 32% of r²SCAN+rVV10's value.", "zero_point_term_to_add_eV": {"r²SCAN+rVV10": -0.13}}, {"quantity": "largest rise", "definition": "Each method's own largest rise from one state to a later one, between the reactants and the products, among the states that it calculated. In r²SCAN+rVV10 it's from the adsorbed complex to the products apart.", "eV": {"r²SCAN+rVV10": 0.59, "HSE06-D3(BJ)": 0.67, "rev-vdW-DF2": 0.5, "RPBE": 1.61, "ωB97M-V": 0.82}, "agreement": "The slab's 4 methods with dispersion span 0.32 eV, or 54% of r²SCAN+rVV10's value."}, {"quantity": "adsorption energy", "definition": "The energy of the adsorbed complex less that of the reactants apart. It's negative where the gas binds. The value includes a change in the gas, in which Mn127–C132 and Mn127–C133 parted. Only places near the reacting sites were searched.", "eV": {"r²SCAN+rVV10": -1.7, "HSE06-D3(BJ)": -2.0, "rev-vdW-DF2": -1.2, "RPBE": 0.89, "ωB97M-V": -1.79}, "agreement": "The slab's 4 methods with dispersion agree on the sign, and span 0.80 eV, or 47% of r²SCAN+rVV10's value. RPBE, without dispersion, has the opposite sign to r²SCAN+rVV10."}, {"quantity": "reaction energy", "definition": "The energy of the products apart less that of the reactants apart. It's negative where the step releases energy. The surface after was relaxed from this path's end, and may not be in its lowest form.", "eV": {"r²SCAN+rVV10": -1.11, "HSE06-D3(BJ)": -1.33, "rev-vdW-DF2": -0.9, "RPBE": -0.21, "ωB97M-V": -1.11}, "agreement": "The slab's 4 methods with dispersion agree on the sign, and span 0.43 eV, or 39% of r²SCAN+rVV10's value. RPBE, without dispersion, has the same sign as r²SCAN+rVV10."}, {"quantity": "reaction energy to the lowest product found", "definition": "The same equation's energy, to the lowest product of a separate search over sites and conformers, which a learned potential proposed and DFT relaxed. No path to that product was calculated. This case's series take this value. Its route or site, before it relaxed: at an OH bonded to two Hf, with that group's own hydrogen, from a start that also touches an OH bonded to one Hf. In it O116 is bonded to Mn127, Hf91 and Hf107; O122 is bonded to H125, Mn127 and Hf98; Mn127 is bonded to O116, O122, C128 and C134. It's the lower of the two in r²SCAN+rVV10, but in RPBE the product of the plain reaction energy lies lower.", "eV": {"r²SCAN+rVV10": -1.25, "HSE06-D3(BJ)": -1.47, "rev-vdW-DF2": -1.02, "RPBE": -0.12, "ωB97M-V": -1.28}, "agreement": "The slab's 4 methods with dispersion agree on the sign, and span 0.45 eV, or 36% of r²SCAN+rVV10's value. RPBE, without dispersion, has the same sign as r²SCAN+rVV10."}, {"quantity": "reaction energy before anything leaves", "definition": "The energy of the path's end less that of the reactants apart.", "eV": {"r²SCAN+rVV10": -1.64, "HSE06-D3(BJ)": -1.93, "rev-vdW-DF2": -1.26, "RPBE": 0.86, "ωB97M-V": -1.67}, "agreement": "The slab's 4 methods with dispersion agree on the sign, and span 0.67 eV, or 41% of r²SCAN+rVV10's value. RPBE, without dispersion, has the opposite sign to r²SCAN+rVV10."}, {"quantity": "desorption energy of what leaves", "definition": "The energy of the products apart less that of the path's end. It includes the surface's relaxation afterwards, and no barrier to it was searched for.", "eV": {"r²SCAN+rVV10": 0.54, "HSE06-D3(BJ)": 0.6, "rev-vdW-DF2": 0.36, "RPBE": -1.07, "ωB97M-V": 0.56}, "agreement": "The slab's 4 methods with dispersion agree on the sign, and span 0.24 eV, or 44% of r²SCAN+rVV10's value. RPBE, without dispersion, has the opposite sign to r²SCAN+rVV10."}], "rate_constants": {"about": "log₁₀ of rates in s⁻¹ over one saddle at one site, by harmonic transition-state theory. Each takes its method's energies, and r²SCAN+rVV10's quantum vibrations of the atoms that the zero-point terms cover, with those under 50 cm⁻¹ raised to that. The spread is that of the methods with dispersion. It isn't the whole error, since tunnelling, other paths, anharmonic motion and the other atoms' entropy are left out. None is given where a barrier is too low for the theory, or from a molecule that the method binds by under 3kT. They haven't been checked against measurements, and aren't rates of growth or etching.", "tables": [{"of": "From the adsorbed complex over the saddle. The molecule can desorb instead, so this doesn't rank gases by how readily they react.", "rates": [{"celsius": 100, "log10_per_second": {"r²SCAN+rVV10": 7.1, "HSE06-D3(BJ)": 6.6, "rev-vdW-DF2": 8.3, "RPBE": null, "ωB97M-V": 3.9}, "spread_in_decades": 4.4}, {"celsius": 200, "log10_per_second": {"r²SCAN+rVV10": 8.4, "HSE06-D3(BJ)": 8.0, "rev-vdW-DF2": 9.3, "RPBE": null, "ωB97M-V": 5.9}, "spread_in_decades": 3.4}, {"celsius": 300, "log10_per_second": {"r²SCAN+rVV10": 9.2, "HSE06-D3(BJ)": 8.9, "rev-vdW-DF2": 10.0, "RPBE": null, "ωB97M-V": 7.2}, "spread_in_decades": 2.8}, {"celsius": 400, "log10_per_second": {"r²SCAN+rVV10": 9.8, "HSE06-D3(BJ)": 9.6, "rev-vdW-DF2": 10.5, "RPBE": null, "ωB97M-V": 8.1}, "spread_in_decades": 2.4}]}, {"of": "Backwards from the path's end over the saddle. The molecule can desorb instead, so this doesn't rank gases by how readily they react.", "rates": [{"celsius": 100, "log10_per_second": {"r²SCAN+rVV10": 7.0, "HSE06-D3(BJ)": 6.7, "rev-vdW-DF2": 6.6, "RPBE": null, "ωB97M-V": 4.7}, "spread_in_decades": 2.3}, {"celsius": 200, "log10_per_second": {"r²SCAN+rVV10": 8.2, "HSE06-D3(BJ)": 7.9, "rev-vdW-DF2": 7.9, "RPBE": null, "ωB97M-V": 6.4}, "spread_in_decades": 1.8}, {"celsius": 300, "log10_per_second": {"r²SCAN+rVV10": 9.0, "HSE06-D3(BJ)": 8.7, "rev-vdW-DF2": 8.7, "RPBE": null, "ωB97M-V": 7.4}, "spread_in_decades": 1.6}, {"celsius": 400, "log10_per_second": {"r²SCAN+rVV10": 9.5, "HSE06-D3(BJ)": 9.3, "rev-vdW-DF2": 9.3, "RPBE": null, "ωB97M-V": 8.2}, "spread_in_decades": 1.3}]}]}, "notes": ["HSE06-D3(BJ)'s values are less sure, since the program warned of the arriving gas, the adsorbed complex and the surface after the step (dispersion reference change)."], "states": {"about": "All of these are r²SCAN+rVV10's, unless a key names another method. An atom's number is its place in the cell, and a bonded neighbour is any atom within about 1.3 times the sum of the covalent radii, which at a saddle can be a mere contact. Energies count from the surface before the step, with any arriving gas far away. An imaginary wavenumber is from DFT's curvature along a direction that the optimiser's model gave, so its size is a lower limit. Stiff vibrations are the harmonic ones above 1300 cm⁻¹, of the atoms around the reacting bonds alone. Atoms' moments are Hirshfeld's. A slab's gap and edges are those of the whole thin slab at its k-points, surface states and underside included, so they aren't the material's own. Where a molecule has no bound empty level, its LUMO is a state of its box. The dipole is the whole cell's, and is positive where its positive end is on top.", "in_order": [{"state": "the surface before the step", "is": "a minimum", "lengths_Å": {"O115–H118": 0.99}, "stiff_vibrations_per_cm": [3172], "bonded_neighbours_Å": {"O95": "Hf108 2.05, Hf97 2.07, Hf101 2.13", "O115": "H118 0.99, Hf108 2.12, Hf92 2.17", "H118": "O115 0.99"}, "bader_charges_e": {"O95": -1.33, "O115": -1.32, "H118": 0.63}, "gap_eV": {"r²SCAN+rVV10": 4.86, "HSE06-D3(BJ)": 5.98}, "band_edges_from_the_vacuum_eV": {"r²SCAN+rVV10": {"highest_filled": -7.01, "lowest_empty": -2.15}, "HSE06-D3(BJ)": {"highest_filled": -7.74, "lowest_empty": -1.76}}, "dipole_e_Å": 0.01}, {"state": "the arriving gas", "is": "a molecule of MnC₁₄H₁₈", "lengths_Å": {"Mn127–C144": 2.39, "Mn127–C145": 2.47, "Mn127–C148": 2.4, "Mn127–C149": 2.3, "Mn127–C150": 2.29}, "bonded_neighbours_Å": {"Mn127": "9 C at 2.28 to 2.45", "C144": "H151 1.08, C145 1.42, C150 1.42, Mn127 2.39", "C145": "C144 1.42, C148 1.42, C146 1.50", "C148": "H157 1.08, C145 1.42, C149 1.42, Mn127 2.40", "C149": "H158 1.08, C148 1.42, C150 1.42, Mn127 2.30", "C150": "H159 1.08, C149 1.42, C144 1.42, Mn127 2.29"}, "bader_charges_e": {"Mn127": 1.23, "C144": -0.16, "C145": -0.1, "C148": -0.16, "C149": -0.18, "C150": -0.18}, "moments_muB": {"molecule": 5.0, "Mn127": 4.41}, "homo_lumo_gap_eV": {"r²SCAN+rVV10": 1.81, "HSE06-D3(BJ)": 3.27}}, {"state": "the adsorbed complex", "is": "a minimum off the path, the lowest that was found with the gas whole, which may lie at another site", "energy_eV": -1.7, "lengths_Å": {"Mn127–C144": 2.71, "Mn127–C145": 2.67, "Mn127–C148": 2.49, "Mn127–C149": 2.36, "Mn127–C150": 2.52, "Mn127–O121": 2.17, "C132–Hf107": 2.64}, "bonded_neighbours_Å": {"Hf107": "O96 2.04, O83 2.08, O116 2.15, O85 2.15, O114 2.21, O109 2.22, C132 2.64", "O121": "H124 0.96, Hf97 2.12, Mn127 2.17", "Mn127": "O121 2.17, O109 2.21, C149 2.36, C128 2.39, C129 2.40", "C132": "H141 1.09, C133 1.44, C129 1.44, Hf107 2.64", "C144": "H151 1.08, C150 1.39, C145 1.43", "C145": "C148 1.40, C144 1.43, C146 1.50", "C148": "H157 1.08, C145 1.40, C149 1.44", "C149": "H158 1.09, C150 1.43, C148 1.44, Mn127 2.36, Hf100 2.80", "C150": "H159 1.08, C144 1.39, C149 1.43"}, "bader_charges_e": {"Hf107": 2.7, "O121": -1.29, "Mn127": 1.37, "C132": -0.3, "C144": -0.1, "C145": -0.09, "C148": -0.15, "C149": -0.32, "C150": -0.12, "sum over the atoms from the gas": 0.1}, "moments_muB": {"cell": 5.0, "Mn127": 4.43}, "gap_eV": {"r²SCAN+rVV10": 2.32, "HSE06-D3(BJ)": 3.27}, "dipole_e_Å": 0.02, "other_bonds_since_the_reactants": "Hf100–C149, Hf107–C132, O109–Mn127 and O121–Mn127 formed, and Mn127–C132 and Mn127–C133 parted"}, {"state": "the path's start", "is": "a minimum", "energy_eV": -1.53, "lengths_Å": {"H118–C144": 2.1, "Mn127–O115": 2.24, "O115–H118": 0.99, "Mn127–O95": 3.08, "Mn127–C144": 3.44, "Mn127–C145": 3.01, "Mn127–C148": 2.27, "Mn127–C149": 2.38, "Mn127–C150": 3.13}, "other_bonds_since_the_reactants": "Hf101–C133 and O121–Mn127 formed, and Mn127–C129, Mn127–C132 and Mn127–C133 parted"}, {"state": "the saddle", "is": "a saddle", "energy_eV": -1.12, "lengths_Å": {"H118–C144": 1.36, "Mn127–O115": 2.15, "O115–H118": 1.31, "Mn127–O95": 2.93, "Mn127–C144": 3.25, "Mn127–C145": 2.9, "Mn127–C148": 2.39, "Mn127–C149": 2.6, "Mn127–C150": 3.16}, "angles_deg": {"O115–H118–C144": 168, "Mn127–C144–H118": 47, "H118–O115–Mn127": 91, "C144–Mn127–O115": 54, "C145–Mn127–O115": 73, "C148–Mn127–O115": 98, "C149–Mn127–O115": 92, "C150–Mn127–O115": 67}, "imaginary_wavenumber_per_cm": 1076, "bonded_neighbours_Å": {"O95": "Hf97 2.06, Hf108 2.10, Hf101 2.14", "O115": "Hf108 2.12, Hf92 2.20, Mn127 2.15", "H118": "C144 1.36", "Mn127": "O121 2.01, O115 2.15, C134 2.32, C148 2.39, C128 2.41", "C144": "H151 1.09, H118 1.36, C145 1.45, C150 1.45", "C145": "C148 1.39, C144 1.45, C146 1.50", "C148": "H157 1.08, C145 1.39, C149 1.44, Mn127 2.39", "C149": "H158 1.08, C150 1.38, C148 1.44", "C150": "H159 1.08, C149 1.38, C144 1.45"}, "bader_charges_e": {"O95": -1.34, "O115": -1.32, "H118": 0.42, "Mn127": 1.38, "C144": -0.21, "C145": -0.05, "C148": -0.21, "C149": -0.13, "C150": -0.06}, "moments_muB": {"cell": 5.0, "Mn127": 4.47}, "gap_eV": {"r²SCAN+rVV10": 2.41, "HSE06-D3(BJ)": 3.44}, "dipole_e_Å": 0.08, "other_bonds_since_the_reactants": "Hf101–C133 and O121–Mn127 formed, and Mn127–C129, Mn127–C132 and Mn127–C133 parted"}, {"state": "the path's end", "is": "a minimum", "energy_eV": -1.64, "lengths_Å": {"H118–C144": 1.1, "Mn127–O115": 2.01, "O115–H118": 2.58, "Mn127–O95": 2.97, "Mn127–C144": 3.48, "Mn127–C145": 3.02, "Mn127–C148": 2.52, "Mn127–C149": 2.72, "Mn127–C150": 3.27}, "bonded_neighbours_Å": {"O95": "Hf97 2.05, Hf108 2.10, Hf101 2.12", "O115": "Mn127 2.01, Hf108 2.07, Hf92 2.11", "H118": "C144 1.10", "Mn127": "O121 2.00, O115 2.01, C134 2.32, C128 2.42", "C144": "H118 1.10, H151 1.10, C150 1.49, C145 1.50", "C145": "C148 1.36, C146 1.49, C144 1.50", "C148": "H157 1.08, C145 1.36, C149 1.47", "C149": "H158 1.08, C150 1.35, C148 1.47", "C150": "H159 1.08, C149 1.35, C144 1.49"}, "bader_charges_e": {"O95": -1.34, "O115": -1.34, "H118": 0.08, "Mn127": 1.38, "C144": 0.0, "C145": -0.04, "C148": -0.16, "C149": -0.1, "C150": -0.03}, "moments_muB": {"cell": 5.0, "Mn127": 4.46}, "gap_eV": {"r²SCAN+rVV10": 2.33, "HSE06-D3(BJ)": 3.21}, "dipole_e_Å": 0.44, "other_bonds_since_the_reactants": "Hf101–C133 and O121–Mn127 formed, and Mn127–C129, Mn127–C132 and Mn127–C133 parted"}, {"state": "the surface after the step", "is": "a minimum", "lengths_Å": {"Mn127–O115": 1.96, "Mn127–O95": 2.71}, "bonded_neighbours_Å": {"O95": "Hf97 2.07, Hf108 2.12, Hf101 2.16", "O115": "Mn127 1.96, Hf92 2.02, Hf108 2.10", "Mn127": "O115 1.96, O121 2.01, C132 2.23, C133 2.39, C129 2.44"}, "bader_charges_e": {"O95": -1.35, "O115": -1.33, "Mn127": 1.39}, "moments_muB": {"cell": 5.0, "Mn127": 4.44}, "gap_eV": {"r²SCAN+rVV10": 2.61, "HSE06-D3(BJ)": 3.93}, "band_edges_from_the_vacuum_eV": {"r²SCAN+rVV10": {"highest_filled": -4.63, "lowest_empty": -2.03}, "HSE06-D3(BJ)": {"highest_filled": -5.38, "lowest_empty": -1.45}}, "dipole_e_Å": 0.28, "other_bonds_since_the_reactants": "Hf108–C134 and O121–Mn127 formed"}, {"state": "the leaving gas", "is": "a molecule of C₇H₁₀", "lengths_Å": {"H118–C144": 1.1}, "bonded_neighbours_Å": {"H118": "C144 1.10", "C144": "H118 1.10, H151 1.10, C150 1.50, C145 1.50", "C145": "C148 1.35, C146 1.49, C144 1.50", "C148": "H157 1.08, C145 1.35, C149 1.46", "C149": "H158 1.08, C150 1.35, C148 1.46", "C150": "H159 1.08, C149 1.35, C144 1.50"}, "bader_charges_e": {"H118": 0.02, "C144": 0.01, "C145": -0.04, "C148": -0.05, "C149": -0.04, "C150": -0.05}, "homo_lumo_gap_eV": {"r²SCAN+rVV10": 3.97, "HSE06-D3(BJ)": 4.79}}]}, "structures": {"about": "Positions in Å of the reacting groups and the atoms that hold them, with the vacuum along +z. The slab is periodic in its plane, so two bonded atoms may be printed a cell apart. The minima and saddles are r²SCAN+rVV10's.", "the path's start": "Hf92 7.76 5.37 14.48; O95 6.30 8.73 14.93; Hf97 8.27 9.31 14.77; Hf101 5.16 10.56 14.97; Hf108 4.95 7.14 15.01; O115 6.59 6.36 16.19; H118 6.42 5.61 16.80; O121 8.20 8.88 16.80; Mn127 6.81 7.85 17.85; C128 6.15 9.58 19.34; C129 6.77 10.81 19.04; C130 7.98 11.39 19.71; C131 9.31 11.06 19.01; C132 6.07 11.40 17.99; C133 5.06 10.52 17.56; C134 5.10 9.36 18.41; H135 6.37 8.97 20.21; H136 8.03 11.05 20.75; H137 7.88 12.48 19.75; H138 10.15 11.56 19.49; H139 9.50 9.98 19.04; H140 9.27 11.38 17.96; H141 6.33 12.34 17.53; H142 4.12 10.81 17.09; H143 4.27 8.66 18.53; C144 7.11 4.47 18.44; C145 8.13 5.34 18.86; C146 9.61 5.16 18.72; C147 10.02 3.77 18.25; C148 7.51 6.46 19.49; C149 6.09 6.25 19.46; C150 5.86 5.03 18.80; H151 7.23 3.53 17.93; H152 10.01 5.90 18.01; H153 10.10 5.37 19.67; H154 9.47 3.50 17.34; H155 9.76 3.00 18.98; H156 11.09 3.72 18.07; H157 8.03 7.17 20.12; H158 5.35 6.83 20.00; H159 4.89 4.57 18.64", "the saddle": "Hf92 7.72 5.40 14.52; O95 6.31 8.75 14.96; Hf97 8.27 9.31 14.76; Hf101 5.16 10.56 14.95; Hf108 4.98 7.12 15.05; O115 6.62 6.36 16.16; H118 6.66 5.41 17.06; O121 8.22 8.90 16.81; Mn127 6.77 7.85 17.71; C128 6.19 9.54 19.33; C129 6.79 10.79 19.05; C130 7.99 11.38 19.72; C131 9.32 11.07 19.01; C132 6.07 11.38 18.01; C133 5.06 10.50 17.59; C134 5.12 9.32 18.41; H135 6.43 8.92 20.19; H136 8.05 11.02 20.75; H137 7.87 12.46 19.77; H138 10.15 11.59 19.49; H139 9.53 10.00 19.03; H140 9.27 11.39 17.96; H141 6.30 12.34 17.56; H142 4.13 10.77 17.10; H143 4.29 8.64 18.56; C144 6.78 4.63 18.17; C145 7.85 5.38 18.79; C146 9.32 5.19 18.63; C147 9.73 3.78 18.23; C148 7.26 6.40 19.54; C149 5.82 6.23 19.51; C150 5.54 5.13 18.74; H151 6.89 3.63 17.78; H152 9.70 5.88 17.87; H153 9.82 5.46 19.56; H154 9.20 3.46 17.33; H155 9.49 3.04 19.00; H156 10.81 3.72 18.05; H157 7.80 7.09 20.18; H158 5.11 6.84 20.05; H159 4.56 4.75 18.50", "the path's end": "Hf92 7.69 5.42 14.58; O95 6.30 8.77 14.90; Hf97 8.27 9.31 14.75; Hf101 5.16 10.55 14.92; Hf108 5.00 7.12 15.05; O115 6.62 6.40 16.11; H118 7.05 4.18 17.36; O121 8.22 8.85 16.79; Mn127 6.81 7.71 17.63; C128 6.29 9.34 19.34; C129 6.89 10.59 19.08; C130 8.10 11.17 19.75; C131 9.40 10.99 18.96; C132 6.15 11.22 18.07; C133 5.12 10.36 17.66; C134 5.19 9.15 18.44; H135 6.51 8.72 20.20; H136 8.22 10.73 20.74; H137 7.94 12.24 19.90; H138 10.23 11.52 19.44; H139 9.68 9.93 18.89; H140 9.29 11.38 17.94; H141 6.37 12.18 17.63; H142 4.20 10.64 17.14; H143 4.35 8.49 18.60; C144 7.06 4.33 18.44; C145 8.10 5.30 18.92; C146 9.57 5.16 18.71; C147 10.03 3.74 18.42; C148 7.46 6.29 19.61; C149 6.02 6.04 19.62; C150 5.77 4.90 18.94; H151 7.24 3.33 18.86; H152 9.85 5.78 17.86; H153 10.10 5.56 19.58; H154 9.49 3.32 17.56; H155 9.84 3.06 19.25; H156 11.10 3.71 18.21; H157 7.97 7.07 20.17; H158 5.29 6.65 20.13; H159 4.80 4.45 18.76"}, "notes_on_the_results": {"doubts": ["Mn(EtCp)₂ started as a sextet. ", "Another proposed path, which might be lower, came to nothing in DFT. A self-consistent calculation didn't converge. ", "In the saddle the molecule comes within 2.5 Å of its periodic image, so the values are those of a crowded layer."]}, "run_times": ["search for the step's paths with the learned potential PET-MAD and D3(BJ) (159 atoms): 9,099 s on 16 vCPUs (AMD EPYC).", "first guesses at the step's saddles with the learned potential PET-MAD and D3(BJ) (159 atoms): 953 s on 16 vCPUs (AMD EPYC).", "searches for saddles and their ends with a learned potential, and not DFT, 3 runs (159 atoms): 29 to 465 s each on one shared H100.", "turning groups about their bonds, with no energies: 2 s on 4 vCPUs (Intel Xeon).", "relaxations with a learned potential, and not DFT, 2 runs (142 to 159 atoms): 53 to 55 s each on one shared H100.", "checks of the proposed structures with the learned potential PET-MAD and D3(BJ), 2 runs (159 atoms): 139 to 2,111 s each on 8 vCPUs (AMD EPYC, Intel Xeon).", "r²SCAN+rVV10 relaxation in our DFT code, with the learned potential PET-MAD choosing the steps, 14 runs (126 to 159 atoms): 46 to 3,437 s each on 16 vCPUs (AMD EPYC, Intel Xeon).", "r²SCAN+rVV10 single point in our DFT code, with a search for lower electronic states, 17 runs (126 to 159 atoms): 105 to 825 s each on 16 vCPUs (AMD EPYC, Intel Xeon, Intel Xeon 6975P-C, Intel Xeon Platinum 8375C).", "r²SCAN+rVV10 relaxation of a molecule in our DFT code, with the learned potential PET-MAD choosing the steps (33 atoms): 905 s on 16 vCPUs (Intel Xeon).", "r²SCAN+rVV10 single point of a molecule in our DFT code, with a search for lower electronic states (33 atoms): 96 s on 16 vCPUs (AMD EPYC 9R45).", "r²SCAN+rVV10 search for saddles and their ends in our DFT code, with the learned potential PET-MAD choosing the steps (159 atoms): 11,442 s on 16 vCPUs (AMD EPYC).", "search for the lowest product with the learned potential PET-MAD and D3(BJ) (159 atoms): 570 s on 16 vCPUs (Intel Xeon).", "r²SCAN+rVV10 relaxation of a molecule in our DFT code, with the learned potential PET-MAD choosing the steps, 2 runs (17 atoms): 27 to 53 s each on 8 vCPUs (AMD EPYC, Intel Xeon).", "r²SCAN+rVV10 single point of a molecule in our DFT code, with a search for lower electronic states, 2 runs (17 atoms): 52 to 98 s each on 8 vCPUs (AMD EPYC, Intel Xeon).", "rev-vdW-DF2 single point in our DFT code, with a search for lower electronic states, 2 runs (126 to 142 atoms): 72 to 95 s each on 16 vCPUs (AMD EPYC).", "RPBE single point in our DFT code, with a search for lower electronic states, 2 runs (126 to 142 atoms): 60 to 106 s each on 16 vCPUs (AMD EPYC, Intel Xeon).", "HSE06-D3(BJ) single point in our DFT code, with a search for lower electronic states (142 atoms): 26 s on one H100.", "ωB97M-V single point in our DFT code, with a search for lower electronic states (142 atoms): 64 s on one H100.", "rev-vdW-DF2 single point of a molecule in our DFT code, with a search for lower electronic states (33 atoms): 52 s on 16 vCPUs (AMD EPYC).", "RPBE single point of a molecule in our DFT code, with a search for lower electronic states (33 atoms): 29 s on 16 vCPUs (AMD EPYC).", "HSE06-D3(BJ) single point of a molecule in our DFT code, with a search for lower electronic states (33 atoms): 26 s on one H100.", "ωB97M-V single point of a molecule in our DFT code, with a search for lower electronic states (33 atoms): 44 s on one H100.", "rev-vdW-DF2 single point of a molecule in our DFT code, with a search for lower electronic states (17 atoms): 20 s on 8 vCPUs (AMD EPYC).", "RPBE single point of a molecule in our DFT code, with a search for lower electronic states (17 atoms): 10 s on 8 vCPUs (AMD EPYC).", "HSE06-D3(BJ) single point of a molecule in our DFT code, with a search for lower electronic states (17 atoms): 30 s on 8 vCPUs (AMD EPYC).", "ωB97M-V single point of a molecule in our DFT code, with a search for lower electronic states (17 atoms): 235 s on 8 vCPUs (Intel Xeon).", "HSE06-D3(BJ) single point in our DFT code, with a search for lower electronic states (126 atoms): 18 s on one H200.", "ωB97M-V single point in our DFT code, with a search for lower electronic states (126 atoms): 56 s on one H200.", "rev-vdW-DF2 single points on 4 structures in our DFT code, with a search for lower electronic states (159 atoms): 544 s on 16 vCPUs (Intel Xeon).", "RPBE single points on 4 structures in our DFT code, with a search for lower electronic states (159 atoms): 1,190 s on 16 vCPUs (Intel Xeon).", "HSE06-D3(BJ) single points on 4 structures in our DFT code, with a search for lower electronic states (159 atoms): 108 s on one H100.", "ωB97M-V single points on 4 structures in our DFT code, with a search for lower electronic states (159 atoms): 300 s on one H100.", "r²SCAN+rVV10 force constants by finite differences in our DFT code, 6 runs (33 to 159 atoms): 598 to 3,360 s each on 16 vCPUs (AMD EPYC).", "r²SCAN+rVV10 force constants by finite differences in our DFT code (17 atoms): 245 s on 8 vCPUs (AMD EPYC)."]}